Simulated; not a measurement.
{"formula": "PbTe", "space_group": "Fm-3m", "property": "point defect", "of": {"defect": "Te vacancy"}, "method": {"name": "r²SCAN+rVV10 supercell at one k-point, searched from several starting structures in PBEsol, corrected for its size, and set against HSE06's band edges", "program": "VASP 6.6.1, with our DFT code for the band edges and the permittivity, and pydefect 0.10.1 for the correction", "known_error": "Seven anion vacancies' levels were 0.6 eV from measured ones on average; formation energies were 0.5 eV off for Schottky and Frenkel pairs, nearly all in halides, and a like calculation of neutral oxygen vacancies was 0.8 eV off."}, "notes": ["Charges from +2 to 0 were calculated, in a supercell of 54 atoms whose images lie 13.8 Å apart. There, at one mean-value k-point, away from Γ, VASP relaxed seven defect structures with PBEsol, and then, with r²SCAN+rVV10, the best at each charge that the defect held. A relaxation stops, often at its first step in the second functional, once it is predicted to gain under 4 meV more in the first or 8 meV in the second, and that gain is counted. One that runs out of steps may have up to 50 meV left. The size correction (after Kumagai and Oba) uses a static permittivity of over 200.", "The remaining notes are on the crystal's structure and ground state.", "The ground state's two gaps alone don't show whether spin–orbit coupling has inverted the bands.", "Without spin–orbit coupling, the gap in r²SCAN+rVV10 of a compound of Pb, Bi or Po can be far wider than the real one, as it is in PbTe and Bi₂Te₃.", "With spin–orbit coupling a gap in r²SCAN+rVV10 is usually too narrow, unless the bands are inverted, so it needn't be nearer the real one than the gap without."], "caution": "Some of these results are doubtful; see the notes after them.", "structure": {"cell": {"a": 6.49}, "sites": [["Pb", "4a", 0, 0, 0], ["Te", "4b", 0.5, 0.5, 0.5]], "relaxed_in": "r²SCAN+rVV10", "starting_structure": "a calculated one from the Materials Project"}, "values": {"host_band_gap_eV": 1.15, "stable_charges": [2, 0], "further_charges_may_be_stable": true, "transition_levels": [{"charges": "+2/0", "above_valence_band_eV": 0.68, "below_conduction_band_eV": 0.47}], "formation_energy_with_fermi_level_at_valence_band_top_eV": {"+2": -0.01, "+1": 0.73, "0": 1.35}, "formation_energy_with_fermi_level_in_mid_gap_eV": 1.13, "growth_for_these_energies": {"favours_the_defect": "most", "chemical_potentials_from_elements_at_0_K_eV": {"Te": -0.98}, "in_equilibrium_with": ["elemental Pb"]}, "opposite_growth": {"chemical_potentials_from_elements_at_0_K_eV": {"Te": 0.0}, "in_equilibrium_with": ["elemental Te"], "adds_to_formation_energy_eV": 0.98}, "capture_of_a_carrier": {"charge_before": 0, "captures": "hole", "zero_phonon_line_eV": 0.61, "relaxation_energy_eV": 0.24, "mean_phonon_energy_meV": 7, "huang_rhys_factor": 35.9, "classical_barrier_to_nonradiative_capture_eV": 0.14, "emission_peak_if_radiative_eV": 0.37, "emission_width_at_300_K_eV": 0.26}}, "ground_state": {"method": "r²SCAN+rVV10", "program": "our DFT code", "energy_above_hull_meV_per_atom": 0, "magnetic_order": "none"}, "repeats": [{"of": "the study of a defect", "report": ["With r²SCAN+rVV10, our DFT code recomputed the charge states that are stable or nearly so, on VASP's structures, with its own PAW files and elemental energies. The conditions of growth, the permittivity and HSE06's shift of the band edges weren't recomputed. Our DFT code's orbitals weren't examined, so VASP's runs decide which states count, and which of them move with a band edge. VASP's values are in brackets. Counting from the valence-band top, it has (+2/0) at 0.68 eV (0.68 eV). The defect's formation energy in mid-gap is 1.14 eV (1.13 eV), and its emission peaks at 0.37 eV (0.37 eV). The band is 0.27 eV wide (0.26 eV) at 300 K, but that keeps the phonons' energy from VASP's forces. The light is that of the transition that was picked from VASP's levels, and its relaxation is 0.25 eV (0.24 eV).", "VASP finds no acceptor level, and the states that our DFT code repeated give none."], "run_times": {"this_calculation": ["Our DFT code, r²SCAN+rVV10 single point, 3 runs (1 k-point): from 15 s (54 atoms) to 46 s (53 atoms, charged cell) on 4 vCPUs (AMD EPYC), summing to 1.7 min.", "Our DFT code, r²SCAN+rVV10 single point, 2 runs (53 atoms, 1 k-point, spin-polarised, charged cell): 25 to 32 s each on 16 vCPUs.", "pydefect, finite-size charge corrections, 3 runs: 2 s each on 4 vCPUs (AMD EPYC), summing to 6 s.", "Our DFT code, r²SCAN+rVV10 single point with band energies, 2 runs (2 atoms, 7×7×7 k-mesh): 4 s (bands at 26 k-points) and 5 s (bands at 4 k-points) on 4 vCPUs (AMD EPYC).", "Together these used 23 vCPU-minutes."]}}], "notes_on_the_results": {"notes": ["Aligned by the mean electrostatic potential, HSE06's valence-band top lies 0.13 eV below r²SCAN+rVV10's, and its conduction-band bottom 0.01 eV above r²SCAN+rVV10's, whose gap is 1.02 eV with the supercell's settings. These values leave out spin–orbit coupling, which narrows the ground state's gap by 0.93 eV. Unless it is said below, a deep level stays put while those edges move, so its depth changes by that edge's shift.", "The level (+2/0) takes more than one electron at once, but there the charge +1 lies 0.07 eV higher, so near that a negative U isn't shown.", "At a charge of +2, its 6 nearest Pb (at first 3.25 Å away) move about 0.2 Å outwards. At a charge of 0, its 6 nearest Pb (at first 3.25 Å away) move by up to 0.1 Å outwards and 0.7 Å inwards.", "At a charge of 0 the defect can capture a hole from the valence-band top, which frees 0.61 eV. The atoms then move, by 11.3 amu^½ Å in mass-weighted distance, and give 0.24 eV to phonons, so the emission peaks at 0.37 eV. Of that relaxation, 0.05 eV is the correction for the cell's size, mostly for the ions' polarisation beyond it. The motion and its forces are only those within the cell. By the forces that set off that motion, the phonons' mean energy is 7 meV, and so the Huang–Rhys factor is 36. That makes the band 0.10 eV wide at half its height in the cold, and 0.26 eV at 300 K. The two states' parabolas cross 0.14 eV up, which is the classical barrier to capture without light. Any error in HSE06's gap passes into these energies. This capture is at the level (+1/0), 0.61 eV above the valence-band top and 0.53 eV below the conduction-band bottom. That isn't among the levels above, since the state at a charge of +1 misses being stable by 0.07 eV where it comes nearest. In that state, with one unpaired electron and 67% of the atoms' spin on five Pb and one Te, its 6 nearest Pb (at first 3.25 Å away) move about 0.05 Å outwards. Stiff modes rule the phonons' mean energy, so the Huang–Rhys factor is a lower bound. In our tests in GaN, this method's emission peaks were 0.15 to 0.9 eV too low.", "No run was made at a negative charge, since the search stops where PBEsol shows no level of the defect's own for more electrons, so such a state isn't ruled out.", "With the Fermi level at the conduction-band bottom, Pb on Te's site and a distant vacancy of Pb together cost 1.3 eV less, so there this vacancy may turn into such a pair.", "With the Fermi level less than 0.01 eV above the valence-band top its energy is below zero, so it would form until it had pushed the Fermi level back.", "The remaining notes are on the crystal's structure and ground state.", "The crystal's relaxation began in space group Pnma with 8 atoms in the primitive cell, and ended within 0.03 Å of the higher symmetry of space group Fm-3m."]}, "run_times": {"this_property": ["Our DFT code, r²SCAN single point, 2 runs (2 atoms): 5 s (5×5×5 k-mesh) and 5 s (8×8×8 k-mesh) on 4 vCPUs (AMD EPYC).", "Our DFT code, r²SCAN single point with band energies, 3 runs (2 atoms): from 5 s (7×7×7 k-mesh, bands at 4 k-points) to 6 s (5×5×5 k-mesh, bands at 13 k-points) on 4 vCPUs (AMD EPYC), summing to 17 s.", "Our DFT code, HSE06 single point with band energies (2 atoms, 6×6×6 k-mesh, bands at 1 k-point): 8 s on 16 vCPUs (AMD EPYC).", "Our DFT code, r²SCAN DFPT Γ-point phonons, permittivity and Born charges with their ground state (2 atoms, 7×7×7 k-mesh, 11×11×11 k-mesh for the density and further k-points of its own for the field's response): 56 s on 4 vCPUs (AMD EPYC).", "Our DFT code, r²SCAN DFPT Γ-point phonons with their ground state (2 atoms, 11×11×11 k-mesh): 16 s on 4 vCPUs (AMD EPYC).", "pydefect, finite-size charge corrections, 8 runs: 2 s each on 4 vCPUs, summing to 16 s.", "Its runs, timed or not, include those on the perfect crystal, and any on an element, but not those behind its hull of competing phases."]}}